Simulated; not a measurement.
{"formula": "Fr2NiBr5", "space_group": "I4mm", "property": "refractive index and optical absorption", "method": {"name": "r²SCAN+U+rVV10 by independent particles, moved to HSE06's gap, without excitons, local fields, phonons or spin–orbit coupling", "program": "dft", "known_error": "In our test on PbTe, whose gap spin–orbit coupling nearly closes, this method falsely made it a solar cell of 28% efficiency."}, "notes": ["Spin–orbit coupling, which is left out, may change the gap and this spectrum.", "HSE06 can hold up moments and open a false gap in a compound that is really a metal, as many with one d electron or a mixed valence are.", "The onsets share the error of HSE06's gap. In our tests on 44 magnetic insulators of 3d metals, HSE06 missed the measured gap, mostly an edge of absorption, by 0.7 eV on average, and was usually too wide.", "Coordinates of k are in the reciprocal axes of the conventional cell.", "The remaining notes are on the crystal's structure and ground state.", "Nearly all the compounds of Fr from which the hull is built are copies of like elements' compounds, so a missing competing phase is likelier than usual.", "In our tests on five chlorides and bromides, the gap in r²SCAN with a U was up to 1.5 eV too narrow.", "With spin–orbit coupling a gap in r²SCAN+U+rVV10 is usually too narrow, so it needn't be nearer the real one than the gap without.", "r²SCAN+U+rVV10 can choose the wrong magnetic order, or give one to a crystal that really has none."], "caution": "Some of these results are doubtful; see the notes after them.", "values": {"refractive_index_at_long_wavelengths": 2.39, "electronic_permittivity": 5.71, "refractive_index_at_589_nm": 1.47, "refractive_index_at_589_nm_by_polarisation": {"across c": 1.4, "along c": 1.6}, "birefringence_at_long_wavelengths": 0.53, "birefringence_at_589_nm": 0.2, "abbe_number": null, "onset_of_direct_absorption_at_1_per_μm_eV": 1.06, "onset_above_band_gap_eV": 0.18, "onset_of_direct_absorption_at_10_per_μm_eV": 1.12, "direct_absorption_at_589_nm_per_μm": 1.8, "efficiency_of_an_ideal_solar_cell_0.5_μm_thick_by_direct_absorption_percent": 22.4}, "structure": {"cell": {"a": 7.588, "c": 10.429}, "sites": [["Fr", "4b", 0, 0.5, 0], ["Ni", "2a", 0, 0, 0.2153], ["Br", "2a", 0, 0, 0.9782], ["Br", "8c", 0.2221, 0.2221, 0.2513]], "relaxed_in": "r²SCAN+U+rVV10 (U = 2.4 eV on Ni)", "starting_structure": "a guess, made by putting other elements into another crystal's structure, with its cell estimated from like compounds, by learned potentials and a fit to DFT's volumes"}, "ground_state": {"method": "r²SCAN+U+rVV10", "program": "dft", "energy_above_hull_meV_per_atom": 106, "magnetic_order": "ferromagnetic"}, "notes_on_the_results": {"notes": ["Spin–orbit coupling takes much of r²SCAN+U+rVV10's gap, so this spectrum, which lacks it, may be far from the real one.", "Every transition is moved up by 0.57 eV, which makes the least direct gap 1.06 eV, as in HSE06. The band gap in HSE06 is 0.88 eV, and without phonons nothing is absorbed between the two.", "The transition across r²SCAN+U+rVV10's least direct gap, at the zone-boundary point k = (0.5, 0.5, 0), is weak: its Kane energy 2|p|²/m is 0.16 eV, as a mean over polarisations (0.25 across c and 0.00 along c). No transition at that point up to 3.0 eV higher has a mean Kane energy of 1 eV. But absorption is strong just above that gap, so the transition across the least direct gap doesn't describe the edge.", "The polarisations' onsets lie close together: their spread, from where one reaches 1 per μm to where all do, is 0.04 eV.", "Up to 8 eV, the mean ε₂, smoothed by 0.1 eV, has peaks of 10 at 1.2 eV, 2.6 at 3.4 eV, 1.3 at 4.9 eV and 0.51 at 6.1 eV.", "Light of 589 nm lies above the direct gap, so the index there is the real part of a complex one, which we haven't tested and which can change fast with the wavelength. The mean index rises by 1.0257 from 656 to 486 nm, for an Abbe number of 0.5, which doesn't count, since the crystal absorbs at or near those wavelengths.", "Sunlight (AM1.5G) offers 52.1 mA/cm² above the band gap of 0.88 eV, of which a film 500 nm thick on a mirror, with no reflection at its front, absorbs 41.4 by direct transitions. With only the radiative loss of a perfect absorber with that gap, a film's efficiency would be 22.4%. That is as uncertain as the absorption near the edge.", "The shift exceeds the gap that it corrects, so the strength of the absorption near the edge is uncertain. Where that absorption is strong, the index is uncertain too, even at long wavelengths. In a magnet one shift for all transitions is crude, and those within an ion's own shell, which colour many such crystals, are missing."]}, "run_times": {"this_property": ["HSE06 single point with band energies, 2 runs (8 atoms, 3×3×3 k-mesh, bands at 5 k-points, spin-polarised): 42 to 86 s each on 16 vCPUs (Intel Xeon).", "PBEsol+U single point, 2 runs (8 atoms, 2×2×2 k-mesh, spin-polarised): 10 to 13 s each on 4 vCPUs (Intel Xeon).", "PBEsol+U search for the lowest filling of the orbitals (8 atoms, 2×2×2 k-mesh, spin-polarised, light settings): 10 s on 4 vCPUs (Intel Xeon).", "r²SCAN+U+rVV10 single point with independent-particle optics, 2 runs (8 atoms, 256 k-points, spin-polarised): 79 s (1 k-point for the optics, 17 empty bands) and 5.7 min (56 empty bands, k·p interpolation between the k-points) on 16 vCPUs (Intel Xeon).", "Together these used 2.5 vCPU-hours."]}}